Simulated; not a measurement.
{"formula": "Rb4LiPu3O12", "space_group": "I4/m", "property": "orbital make-up of the electronic states", "method": {"name": "r²SCAN+U (U = 1 eV on Pu), with Löwdin's projections of the states", "program": "dft", "known_error": "We haven't tested it with a U on an f shell, and without a U another choice of orbitals often changes a share by 10 to 60% of itself, and typically moves a centre by 0.1 eV, or by 0.3 for an early metal's d and 0.7 for a metal's p."}, "notes": ["The DFT code projects the states on free atoms' orbitals, made orthogonal by Löwdin's method, and our own script averages over energy, so counts and shares are approximate.", "A shell's centre is the mean energy of the middle 80% of its filled states, over all its element's atoms, and its marks are the means around their 10% and 90% points. Its count includes its share of the bonds, so a formally empty shell has one too.", "What a shell has below the lowest energy that is counted, as in the 2s bands of N, O and F, is left out, so its count can be short.", "Energies are from the valence-band top, and states are counted down to −12 eV, or −17 for Rb 4p. A shell may have gaps between its marks, so its centre is a mean and needn't be a level. Weight in a distant band can pull a mark far out, and the centre too.", "The U lowers the filled states of the shell that it acts on and raises the empty ones, so these figures depend on its size.", "In reality the 5f states of Pu are much changed by spin–orbit coupling and by correlation, which are left out, so their figures are only a rough guide.", "The shares of the highest filled and the lowest empty state are means over any states that are degenerate with them. Those within 0.3 eV can differ, since a flatter band nearby can outweigh that state.", "The rest of the states lies in shells that aren't named, such as most elements' outer s, or in no orbital, as between the atoms. Most metals' empty p shells aren't projected on, so their neighbours' counts and shares take in part of that weight.", "The d shell of Pu is wide enough to take in part of the neighbours' states, so its weight in the filled states can be too high.", "These states are calculated without spin–orbit coupling, which would split Rb 4p.", "The remaining notes are on the crystal's structure and ground state.", "With spin–orbit coupling a gap in r²SCAN+U is usually too narrow, so it needn't be nearer the real one than the gap without.", "r²SCAN+U can choose the wrong magnetic order, or give one to a crystal that really has none.", "With a U, an order of the f orbitals can distort a crystal far more than it really does."], "caution": "The crystal's structure or ground state is in some doubt; see the notes after the results.", "values": {"filled_shells": {"Rb 4p": {"electrons_per_atom": 5.9, "centre_eV": -9.12, "lower_mark_eV": -9.3, "upper_mark_eV": -8.6}, "Pu 6d": {"electrons_per_atom": 1.7, "centre_eV": -3.48, "lower_mark_eV": -6.2, "upper_mark_eV": -2.1}, "Pu 5f": {"electrons_per_atom": 4.8, "centre_eV": -2.09, "lower_mark_eV": -3.2, "upper_mark_eV": -0.6}, "O 2p": {"electrons_per_atom": 4.6, "centre_eV": -2.46, "lower_mark_eV": -3.9, "upper_mark_eV": -0.7}}, "shares_within_0.3_eV_of_the_valence_band_top_percent": {"Pu 5f": 50, "O 2p": 46, "Pu 6d": 1, "the rest": 3}, "shares_within_0.3_eV_of_the_conduction_band_bottom_percent": {"Pu 5f": 85, "O 2p": 12, "Pu 6d": 1, "the rest": 3}, "shares_of_the_highest_filled_state_percent": {"O 2p": 48, "Pu 5f": 47, "Pu 6d": 2, "the rest": 2}, "shares_of_the_lowest_empty_state_percent": {"Pu 5f": 97, "O 2p": 1, "the rest": 2}, "other_spins_edge_below_the_valence_band_top_eV": 0.46, "other_spins_edge_above_the_conduction_band_bottom_eV": 0.24, "top_and_bottom_have_opposite_spins": false}, "structure": {"cell": {"a": 8.6, "c": 8.584}, "sites": [["Rb", "8f", 0.25, 0.25, 0.25], ["Li", "2a", 0, 0, 0], ["Pu", "2b", 0, 0, 0.5], ["Pu", "4c", 0, 0.5, 0], ["O", "4d", 0, 0.5, 0.25], ["O", "4e", 0, 0, 0.281], ["O", "8h", 0.002, 0.2844, 0], ["O", "8h", 0.2592, 0.4978, 0]], "relaxed_in": "r²SCAN+U (U = 1 eV on Pu)", "starting_structure": "a calculated one from the Alexandria database"}, "ground_state": {"method": "r²SCAN+U", "program": "dft", "energy_above_hull_meV_per_atom": 7, "magnetic_order": "ferrimagnetic"}, "notes_on_the_results": {"notes": ["The highest energy at which Rb 4p holds most of the states is −8.96 eV, and the next band begins 4.30 eV above that.", "The remaining notes are on the crystal's structure and ground state.", "The crystal's structure is within 0.1 Å of space group I4/mmm.", "The crystal's relaxation began in space group Im-3m with 20 atoms in the primitive cell, and didn't keep that symmetry.", "The ground state's moments on plutonium are the spins alone, without the orbital moments that spin–orbit coupling brings. The real moments on plutonium, and their order, may be quite different, or they may vanish.", "The electrons with a U may settle in several states, and this is the lowest that a search found in this cell."]}, "run_times": {"this_property": ["r²SCAN+U single point with density of states (20 atoms, 4×4×4 k-mesh, 9×9×9 k-mesh for the density of states, spin-polarised): 74 s on 16 vCPUs (Intel Xeon)."]}}